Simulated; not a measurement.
{"formula": "CaRh2Cu4", "space_group": "I4/mmm", "property": "magnetocrystalline anisotropy and orbital moments", "method": {"name": "r²SCAN with spin–orbit coupling, in the projected form, by second variation, summed by tetrahedra", "program": "dft", "known_error": "On 20 ferromagnetic metals in our tests, given their measured structures and orders, it had the measured easy direction for 16 and the anisotropy constant within a factor of two for 10, but another order can reverse its sign. r²SCAN has no unique form for spins that can tilt. On 60 random magnets with small cells, in the DFT code but with smearing, older PAW data and coarser k-meshes, the spin–orbit part in its multicollinear form, which we trust less, differed from the projected form's by a median of 21%, and had the other sign for 6. In the projected form, second variation came within 10% of self-consistent runs for 56 of the 58 of those that had both."}, "notes": ["The anisotropy is for 0 K, and includes the dipolar energy. We haven't tested the orbital moments against measurements.", "The remaining notes are on the crystal's structure and ground state.", "r²SCAN can give a metal moments that are too large, or that the real one lacks, and can choose the wrong order."], "caution": "The crystal's structure or ground state is in some doubt; see the notes after the results.", "structure": {"cell": {"a": 6.349, "c": 5.06}, "sites": [["Ca", "2a", 0, 0, 0], ["Rh", "4d", 0, 0.5, 0.25], ["Cu", "8h", 0.3057, 0.3057, 0]], "relaxed_in": "r²SCAN", "starting_structure": "a calculated one from the Alexandria database"}, "values": {"anisotropy_constant_MJ_per_m3": -5.05, "anisotropy_energy_meV_per_magnetic_atom": -1.6, "easy_plane_at_right_angles_to": "c", "direction_is_clear_of_the_k_point_error": true, "spin_magnetisation_T": 0.14, "orbital_moments_μB": {"spins along c": {"Rh": 0.035}, "spins along a": {"Rh": 0.065}}}, "ground_state": {"method": "r²SCAN", "program": "dft", "energy_above_hull_meV_per_atom": 80, "magnetic_order": "ferromagnetic"}, "notes_on_the_results": {"notes": ["Spin–orbit coupling is added to the collinear state by second variation. In r²SCAN the spin moments within atomic spheres are Rh 0.57 μB.", "The spins lie in the plane at right angles to c. Along c they cost 1.61 meV per magnetic atom more, so K = −5.05 MJ/m³, to within about 0.12 from the k-points and how they are summed.", "In meV per magnetic atom, the energy along a less that along c is made of −1.60 from spin–orbit coupling in second variation with smearing, −0.01 from removing the smearing and +0.00 from the dipolar fields between the atoms (without a sample's shape). Half the change in each element's spin–orbit energy is Ca +0.00, Rh −1.55, Cu −0.01. That splits what two elements cause together equally between them, and would add up to the first part if second order were exact.", "Orbital moments are means over a site's atoms, projected on orthogonalised (Löwdin) atomic orbitals, in second variation, and positive where parallel to the atom's spin.", "The anisotropy field 2|K|/M would be 92.6 T, but no field, magnetic hardness or energy product is given as a value where μ₀M is under 0.2 T.", "The dipolar part is summed over the spin density of the run without spin–orbit coupling. It leaves out each atom's field on itself, taking an atom to be all the points that lie nearest to it.", "In its projected form, r²SCAN sees the spin density only along the direction that is being tested, so a tilt of the spins away from that direction has no exchange field.", "The finest k-mesh has 2,880 points. The directions' energies are summed on it by tetrahedra, which have no smearing but converge more slowly with the k-mesh. The density, the spin and orbital moments and the elements' shares have a Gaussian smearing of 0.1 eV. The PAW data and the cutoff, of 495 eV, are the defaults of the DFT code.", "The remaining notes are on the crystal's structure and ground state.", "The ground state leaves out spin–orbit coupling, which is strong on Rh, and can change or remove the moments, and with them the order and any gap."]}, "run_times": {"this_property": ["r²SCAN single point (7 atoms, 360 k-points, spin-polarised): 12 s on 4 vCPUs (Intel Xeon).", "NumPy and SciPy, dipolar sum over the spin density: 3 s on 4 vCPUs (Intel Xeon).", "r²SCAN single point with force-theorem magnetic anisotropy, continued from the converged state (7 atoms, 360 k-points, 2,880-point k-mesh for the non-self-consistent bands, spin-polarised): 1.8 min on 4 vCPUs (Intel Xeon).", "Together these used 8.2 vCPU-minutes."]}}